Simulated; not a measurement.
{"formula": "HfTaC2", "space_group": "R-3m", "property": "relaxed structure and formation energy", "method": {"name": "r²SCAN", "program": "dft", "known_error": "On alloys and other crystals with few anions or none in our tests, it missed measured formation enthalpies by 0.05 eV per atom and volumes by 1.5% on average. Its competing phases and elements may have used one too. Put on one zero, their energies agreed within 0.13 meV per atom in nine of ten, but about one magnetic run in fifty ended in another state."}, "notes": ["A learned potential took the relaxation's first steps, and DFT finished it. No distortion of lower symmetry was looked for, except any that an order of spins or orbitals brings, so the crystal may be unstable against one.", "The values with spin–orbit coupling rest on a further run, with no atom moved. All the others leave it out.", "The hull is built from a list of measured and predicted phases of these elements, in the same method. Most of those were relaxed by a learned potential and then loosely by DFT, which in a few left the potential's cell as it was.", "In our tests the cohesive energies of 22 transition metals missed by 0.4 eV per atom on average, and a compound carries its elements' errors in proportion.", "The states at the Fermi level are averaged over about 0.1 eV.", "The formation energy is relative to hcp Hf, bcc Ta and graphite.", "Our list of phases has no other structure of this formula, so none was compared.", "The relaxed crystal is itself among the listed phases, one from the Materials Project."], "values": {"formation_energy_eV_per_atom": -0.931, "energy_above_hull_meV_per_atom": 0, "cohesive_energy_eV_per_atom": 8.32, "band_gap_eV": 0.0, "states_at_fermi_level_per_eV_per_atom": 0.27, "unenhanced_sommerfeld_coefficient_mJ_per_K2_per_mol_of_atoms": 0.64, "density_g_per_cm3": 13.58, "volume_Å3_per_atom": 11.72, "magnetic_order": "none", "formation_energy_with_spin_orbit_eV_per_atom": -0.927, "band_gap_with_spin_orbit_eV": 0.0, "states_at_fermi_level_with_spin_orbit_per_eV_per_atom": 0.27, "dimensions_of_bonding": 3, "is_polar": false, "nearest_neighbours_Å": {"Ta–C": 2.24, "Hf–C": 2.3}, "neighbours": {"Hf": "6 C at 2.30 Å, 6 Hf at 3.21 Å and 6 Ta at 3.22 Å [HfC₆ octahedron]", "Ta": "6 C at 2.24 Å, 6 Ta at 3.21 Å and 6 Hf at 3.22 Å [TaC₆ octahedron]", "C": "3 Ta at 2.24 Å and 3 Hf at 2.30 Å"}, "lowest_mixture_of_other_formulas": [{"formula": "HfTa2C3", "space_group": "Immm", "share_of_atoms": 0.6, "formation_energy_eV_per_atom": -0.847, "structure_is_from": "Alexandria"}, {"formula": "Hf3TaC4", "space_group": "Cmmm", "share_of_atoms": 0.4, "formation_energy_eV_per_atom": -1.021, "structure_is_from": "Alexandria"}], "energy_above_that_mixture_meV_per_atom": -14}, "measured": ["Measured on Ta0.5Hf0.5C (alloy, rock salt, Fm-3m): density 13.6 g/cm³ (X-ray diffraction)."], "structure": {"cell": {"a": 3.209, "c": 15.779}, "sites": [["Hf", "3a", 0, 0, 0], ["Ta", "3b", 0, 0, 0.5], ["C", "6c", 0, 0, 0.2468]], "relaxed_in": "r²SCAN", "before_relaxation": {"source": "a calculated one from the Materials Project", "space_group": "R-3m", "cell": {"a": 3.207, "c": 15.776}, "sites": [["Hf", "3a", 0, 0, 0], ["Ta", "3b", 0, 0, 0.5], ["C", "6c", 0, 0, 0.247]]}}, "notes_on_the_results": {"notes": ["No lower state came from starting with parallel spins."]}, "run_times": {"relaxation_and_ground_state": ["r²SCAN single point, 4 runs (4 atoms): from 3 s (864 k-points, light settings) to 7 s (864 k-points, spin-polarised, light settings) on 4 vCPUs, summing to 18 s.", "r²SCAN relaxation, 2 runs (4 atoms, 5 steps): 15 s (864 k-points) and 23 s (5,324 k-points) on 4 vCPUs (Intel Xeon).", "r²SCAN single point with band energies (4 atoms, 864 k-points, bands at 396 k-points): 6 s on 4 vCPUs (AMD EPYC).", "r²SCAN single point with density of states (4 atoms, 2,916 k-points): 9 s on 4 vCPUs (Intel Xeon 6975P-C).", "r²SCAN+SOC single point with density of states (4 atoms, 2,916 k-points): 32 s on 4 vCPUs (Intel Xeon 6975P-C).", "Together these used 6.9 vCPU-minutes."]}}